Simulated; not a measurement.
{"subject": "A step of wet etching: the Ge–H bond of Ge(GeH₃)₂(OH)–H, attacked in water by H₂O₂, as an oxidant, with 3 further water molecules", "context": "The cluster is a free molecule that stands for one site of germanium, with no lattice to hold it. The etchant is met in peroxide baths. Clusters and etchants are crossed systematically, so this needn't be a workable etch, and one step's rate isn't a film's etch rate.", "cluster_smiles": "[OH][Ge:1]([GeH3])([GeH3])[H:2]", "etchant_smiles": "[OH:3][OH:4]", "numbered_atoms": "1 is the centre, 2 leaves it, and 3 or an atom like it attacks, and parts from 4. Protons on N, O, S and halogens are free to move, so the names are of the starting forms.", "total_charge": 0, "method": {"search": "A learned potential (OrbMol-v2), with a correction for the solvent that we fitted to DFT, searched at random for the complexes, intermediates and saddles, with protons passing directly or by way of the other molecules. It kept only paths on which the named etchant breaks the named bond, though a water may bind the centre too, and which leave the cluster's other bonds whole. So an attack by another of the molecules, on another bond or on a capping group may be faster. Most of that search ran on a quicker network that we taught to copy the potential, which then refined the lowest. A further search sought only a 1,2-shift, in which the oxidant's O binds one end of the bond, and the other end moves on to it as the oxidant splits. All structures are closed shells, so no path by way of radicals, or of the solid's own electrons and holes, was searched.", "structures_and_vibrations": "B3LYP-D4 in PySCF, in a C-PCM continuum of water with SMD's radii (but at least 2 Å for metals), then converged the lowest candidates, followed each saddle downhill to both its ends by relaxations in short steps, and gave the vibrations, by differences of its forces. Its basis is def2-SVP on H to F, and def2-TZVP on heavier atoms without the main groups' f functions, with diffuse functions on N, chalcogens and halogens. Every structure, vibration and energy here is from DFT or beyond. ", "energies": "Final energies are single points by PySCF, in the def2-TZVPD basis with density fitting, in SMD's continuum of water at 25 °C, with SMD18's radii for Br and I and at least 2 Å for each metal. Elements past Kr have def2's scalar-relativistic core potentials, and there is no other relativity, no spin–orbit coupling and no counterpoise correction. The second continuum is C-PCM, with 1.2 times the van der Waals radii (1.32 Å for H, and at least 2.4 Å for metals) and no surface tensions. The values in a vacuum are on the same structures. There most ions with two or more negative charges don't bind their last electrons, which only the basis holds in. CCSD(T) is a composite estimate of its basis limit in a vacuum, with ωB97M-V's solvation energy added: Hartree–Fock in quadruple zeta, MP2's correlation extrapolated from triple and quadruple zeta (both by PySCF), and Psi4's DLPNO-CCSD(T) less its local MP2 in triple zeta, with its normal cut-offs, but for a tight one on pairs and looser ones on triples. The bases are jun-cc-pV(n+d)Z for H, B to F and Al to Cl, cc-pwCVnZ for the d block, and aug-cc-pwCVnZ less its highest diffuse shell for the heavier p block, with core potentials from Cu on. The d block's outer cores and the heavier p block's d shells are correlated, and other cores are frozen. On 14 small reactions of ours, the local approximation was 0.014 eV (0.6% of their mean size) from canonical CCSD(T) on average, and at most 0.04 eV (3%), and bound every complex a little too weakly.", "charges_and_bond_orders": "Charges, Wiberg's bond orders (both in intrinsic atomic orbitals) and frontier levels are ωB97M-V's in SMD. Atoms are numbered by their lines in that point's own structure, and angles are in degrees.", "free_energies": "A free energy adds to each method's energy the zero-point and thermal terms of a rigid rotor and harmonic oscillator, with Grimme's free-rotor entropy for soft modes, at 1 mol/L. Each state is the lowest arrangement that was found for it, with no symmetry number or entropy of conformers, so values are for one bond. Changes of conformer and of hydrogen bonds, the moves of protons away from an intermediate's centre or within the reactants' and products' complexes, and a metal's uptake of water are all taken to be fast.", "barriers_and_rates": "The barrier is the largest rise in free energy along the path, from the separate reactants, their complex, or any intermediate that is reached before that rise's top. B3LYP-D4, with estimated thermal terms, judges which minima off the path are so reached. But where such a minimum seemed deep enough to raise the barrier, and its way in lay within about 30 kJ/mol of that top, ωB97M-V at 25 °C settles it for all methods. Every method's barrier is along the path that is lowest by ωB97M-V, which needn't be its own lowest. Rates are Eyring's, with no tunnelling or recrossing. The continuum is that of pure water at 25 °C at every temperature, which is a rough stand-in for a hot or concentrated bath, and its own entropy is counted in the energy. Bringing molecules together costs a gas's entropy here, so a barrier from the separate reactants probably grows too fast with temperature, by roughly 15 kJ/mol in 100 K, and these rates give no reliable activation energy."}, "known_errors": "These calculations missed their check against measurements, in every method. On 31 measured rates of molecules in water, ωB97M-V's barriers are 13 kJ/mol (17%) off on average, which is over a hundredfold in rate. It orders 49 of 53 clearly different pairs of molecules' rates rightly, but its differences are about as far off as the measured ones are large. Against 19 etch rates of Si, Ge and their compounds, each taken as one site's barrier, it's 27 kJ/mol (30%) off, and orders only 16 of 21 clear pairs rightly, so it doesn't predict selectivities. Its 22 activation energies are 30 kJ/mol (51%) too low on average. No molecule tested an oxidation, fluoride's attack on Si, or any bond of Si or Ge but Si–O, and nothing tested HfO₂, ZrO₂, a low-k film or any III–V compound but AlN. For bonds of Ge, ωB97M-V rightly makes SiGe slower than Si in TMAH, but with a barrier 40 kJ/mol (46%) too high. That of Ge in H₂O₂ is 57 (83%) too high, which wrongly makes it slower than Si there, though it really etches far faster. In our oxidations by peroxides, ωB97M-V is on average 14 kJ/mol (about 12% of the barrier) above CCSD(T) at 100 highest saddles whose O–O is over 1.7 Å, by up to 49, but on average level with it at 292 shorter ones. So a barrier with a long O–O is probably too high, and its choice between two mechanisms with unlike O–O lengths is unreliable. The products' complex is the lowest oxidised form that was found, which may lie further steps beyond the last saddle. In our own tests, three new searches in place of the one, with an earlier and less thorough way of following them up, moved 102 barriers by 4 kJ/mol (6%) on average, 13 of them by over 10, and by at most 26. Converging and vibrating the structures again in a triple-zeta basis on every atom moved 21 smaller cases' barriers by 1.2 kJ/mol (1.4%) on average, and by at most 4. The forces leave out the grid's response. Adding it, on a finer grid, moved 34 structures' free energies by 0.3 kJ/mol on average (0.4% of a typical barrier), and by at most 3.", "separate_reactants": {"about": "The zero of every level is the cluster alone at 1 mol/L, and the etchant together with its waters at 1 mol/L, each in the continuum.", "cluster": {"centre": "Ge2", "centre's_charge": 0.59, "centre's_neighbours": [{"atoms": "Ge2–H6", "group": "H, which leaves", "length_ang": 1.544, "bond_order": 0.95, "charge": -0.09}, {"atoms": "Ge2–O1", "group": "OH", "length_ang": 1.845, "bond_order": 0.73, "charge": -0.89, "hydrogen_bonds_accepted": 0, "angle_from_the_leaving_atom": 101}, {"atoms": "Ge2–Ge3", "group": "GeH₃", "length_ang": 2.444, "bond_order": 0.96, "charge": 0.25, "angle_from_the_leaving_atom": 112}, {"atoms": "Ge2–Ge4", "group": "GeH₃", "length_ang": 2.443, "bond_order": 0.96, "charge": 0.25, "angle_from_the_leaving_atom": 112}], "highest_filled_eV": -9.004, "lowest_empty_eV": 1.026}, "etchant_with_its_waters": {"molecules": "H₂O₂ + 3 H₂O", "highest_filled_eV": -10.452}}, "mechanism": "oxidation in one step", "lowest_path_found": [{"point": "the reactants' complex", "molecules": "Ge₃H₈O + H₂O₂ + 3 H₂O", "free_energy_at_25_C_kJ_per_mol": {"ωB97M-V": 20.1, "PBE0-D3(BJ)": 16.3, "r²SCAN-D4": 15.2, "LC-ωPBE-D3(BJ)": 20.4, "ωB97M-V in C-PCM": 22.7}, "energy_without_thermal_terms_by_ωB97M-V_kJ_per_mol": -37.1, "centre": "Ge2", "centre's_charge": 0.56, "centre's_neighbours": [{"atoms": "Ge2–H5", "group": "H, which leaves", "length_ang": 1.547, "bond_order": 0.93, "charge": -0.09}, {"atoms": "Ge2–O1", "group": "OH", "length_ang": 1.853, "bond_order": 0.7, "charge": -0.81, "hydrogen_bonds_accepted": 2, "angle_from_the_leaving_atom": 106}, {"atoms": "Ge2–Ge3", "group": "GeH₃", "length_ang": 2.435, "bond_order": 0.98, "charge": 0.28, "angle_from_the_leaving_atom": 113}, {"atoms": "Ge2–Ge4", "group": "GeH₃", "length_ang": 2.441, "bond_order": 0.97, "charge": 0.26, "angle_from_the_leaving_atom": 113}]}, {"point": "saddle 1", "what": "Between the two ends of its descents, Ge2–O7 forms, H5–O7 forms, Ge2–H5 breaks, O6–O7 breaks and H25 moves from O10 to O6.", "unstable_mode_per_cm": "910i", "that_mode_mostly_changes": ["H5–O7", "Ge2–H5"], "free_energy_at_25_C_kJ_per_mol": {"ωB97M-V": 153.7, "PBE0-D3(BJ)": 119.5, "r²SCAN-D4": 78.8, "LC-ωPBE-D3(BJ)": 176.8, "ωB97M-V in C-PCM": 158.0}, "energy_without_thermal_terms_by_ωB97M-V_kJ_per_mol": 103.8, "centre": "Ge2", "centre's_charge": 0.59, "centre's_neighbours": [{"atoms": "Ge2–H5", "group": "H, which leaves", "length_ang": 1.668, "bond_order": 0.61, "charge": 0.01}, {"atoms": "Ge2–O1", "group": "OH", "length_ang": 1.831, "bond_order": 0.76, "charge": -0.86, "hydrogen_bonds_accepted": 1, "angle_from_the_leaving_atom": 103}, {"atoms": "Ge2–Ge3", "group": "GeH₃", "length_ang": 2.449, "bond_order": 0.94, "charge": 0.29, "angle_from_the_leaving_atom": 106}, {"atoms": "Ge2–Ge4", "group": "GeH₃", "length_ang": 2.443, "bond_order": 0.96, "charge": 0.3, "angle_from_the_leaving_atom": 109}, {"atoms": "Ge2–O7", "group": "OH(O)", "length_ang": 2.936, "bond_order": 0.11, "charge": -0.46, "hydrogen_bonds_accepted": 0, "angle_from_the_leaving_atom": 14}], "other_changing_bonds": [{"atoms": "H5–O7", "length_ang": 1.375, "bond_order": 0.28}, {"atoms": "O6–O7", "length_ang": 1.771, "bond_order": 0.66}]}, {"point": "the products' complex", "molecules": "Ge₃H₈O₂ + 4 H₂O", "free_energy_at_25_C_kJ_per_mol": {"ωB97M-V": -366.8, "PBE0-D3(BJ)": -366.1, "r²SCAN-D4": -369.1, "LC-ωPBE-D3(BJ)": -367.7, "ωB97M-V in C-PCM": -364.6}, "energy_without_thermal_terms_by_ωB97M-V_kJ_per_mol": -427.5, "centre": "Ge2", "centre's_charge": 0.89, "centre's_neighbours": [{"atoms": "Ge2–H5", "group": "H(O), which leaves", "length_ang": 2.369, "bond_order": 0, "charge": 0.38}, {"atoms": "Ge2–O1", "group": "OH", "length_ang": 1.833, "bond_order": 0.74, "charge": -0.86, "hydrogen_bonds_accepted": 1}, {"atoms": "Ge2–Ge3", "group": "GeH₃", "length_ang": 2.443, "bond_order": 0.94, "charge": 0.27}, {"atoms": "Ge2–Ge4", "group": "GeH₃", "length_ang": 2.443, "bond_order": 0.94, "charge": 0.27}, {"atoms": "Ge2–O6", "group": "OH", "length_ang": 1.833, "bond_order": 0.74, "charge": -0.86, "hydrogen_bonds_accepted": 1}]}], "barrier": {"at_25_C_kJ_per_mol": {"ωB97M-V": 153.7, "PBE0-D3(BJ)": 119.5, "r²SCAN-D4": 78.8, "LC-ωPBE-D3(BJ)": 176.8, "ωB97M-V in C-PCM": 158.0}, "range_over_the_methods_kJ_per_mol": 98.0, "that_range_as_percent_of_ωB97M-V's_barrier": 64, "by_ωB97M-V_it_runs": "from the separate reactants to saddle 1", "its_parts_by_ωB97M-V_kJ_per_mol": {"energy_in_a_vacuum": 56.5, "the_continuum": 47.2, "zero_point_energy": -3.0, "thermal_enthalpy": 0.4, "minus_T_times_entropy": 52.5}, "the_same_rise_by_the_structures'_B3LYP-D4_kJ_per_mol": 109.0}, "rates": [{"celsius": 25, "barrier_by_ωB97M-V_kJ_per_mol": 153.7, "log10_of_the_rate_per_second_with_1_mol_per_L_of_etchant": {"ωB97M-V": -14.1, "PBE0-D3(BJ)": -8.1, "r²SCAN-D4": -1.0, "LC-ωPBE-D3(BJ)": -18.2, "ωB97M-V in C-PCM": -14.9}, "log10_of_the_dilute_rate_constant_from_the_separate_reactants_by_ωB97M-V_L_per_mol_s": -14.1}, {"celsius": 80, "barrier_by_ωB97M-V_kJ_per_mol": 164.1, "log10_of_the_rate_per_second_with_1_mol_per_L_of_etchant": {"ωB97M-V": -11.4, "PBE0-D3(BJ)": -6.3, "r²SCAN-D4": -0.3, "LC-ωPBE-D3(BJ)": -14.8, "ωB97M-V in C-PCM": -12.0}}], "another_path": {"mechanism": "oxidation in several steps", "points": ["the reactants' complex", {"point": "saddle 2", "what": "Between the two ends of its descents, Ge2–O7 forms, H19 moves from O7 to O10 and H25 moves from O10 to O8.", "unstable_mode_per_cm": "143i", "that_mode_mostly_changes": ["O10–H25", "O8–H25"], "free_energy_at_25_C_kJ_per_mol": {"ωB97M-V": 96.7, "PBE0-D3(BJ)": 90.7, "r²SCAN-D4": 75.8, "LC-ωPBE-D3(BJ)": 96.3, "ωB97M-V in C-PCM": 102.9}, "energy_without_thermal_terms_by_ωB97M-V_kJ_per_mol": 42.1, "centre": "Ge2", "centre's_charge": 0.56, "centre's_neighbours": [{"atoms": "Ge2–H5", "group": "H, which leaves", "length_ang": 1.54, "bond_order": 0.93, "charge": -0.1}, {"atoms": "Ge2–O1", "group": "OH", "length_ang": 1.993, "bond_order": 0.49, "charge": -0.9, "hydrogen_bonds_accepted": 1, "angle_from_the_leaving_atom": 88}, {"atoms": "Ge2–Ge3", "group": "GeH₃", "length_ang": 2.438, "bond_order": 0.96, "charge": 0.26, "angle_from_the_leaving_atom": 118}, {"atoms": "Ge2–Ge4", "group": "GeH₃", "length_ang": 2.451, "bond_order": 0.94, "charge": 0.23, "angle_from_the_leaving_atom": 124}, {"atoms": "Ge2–O7", "group": "O(O)", "length_ang": 2.185, "bond_order": 0.32, "charge": -0.55, "hydrogen_bonds_accepted": 1, "angle_from_the_leaving_atom": 85}], "other_changing_bonds": [{"atoms": "O7–H19", "length_ang": 1.531, "bond_order": 0.19}, {"atoms": "O8–H25", "length_ang": 1.111, "bond_order": 0.52}, {"atoms": "O10–H19", "length_ang": 1.033, "bond_order": 0.65}, {"atoms": "O10–H25", "length_ang": 1.341, "bond_order": 0.31}]}, {"point": "intermediate 1", "what": "an adduct", "molecules": "Ge₃H₉O₃⁻ + H₃O⁺ + 2 H₂O", "free_energy_at_25_C_kJ_per_mol": {"ωB97M-V": 93.2, "PBE0-D3(BJ)": 87.0, "r²SCAN-D4": 72.7, "LC-ωPBE-D3(BJ)": 92.7, "ωB97M-V in C-PCM": 97.3}, "energy_without_thermal_terms_by_ωB97M-V_kJ_per_mol": 40.6, "centre": "Ge2", "centre's_charge": 0.56, "centre's_neighbours": [{"atoms": "Ge2–H5", "group": "H, which leaves", "length_ang": 1.541, "bond_order": 0.92, "charge": -0.11}, {"atoms": "Ge2–O1", "group": "OH", "length_ang": 2.012, "bond_order": 0.47, "charge": -0.89, "hydrogen_bonds_accepted": 1, "angle_from_the_leaving_atom": 88}, {"atoms": "Ge2–Ge3", "group": "GeH₃", "length_ang": 2.438, "bond_order": 0.96, "charge": 0.25, "angle_from_the_leaving_atom": 117}, {"atoms": "Ge2–Ge4", "group": "GeH₃", "length_ang": 2.45, "bond_order": 0.94, "charge": 0.23, "angle_from_the_leaving_atom": 124}, {"atoms": "Ge2–O7", "group": "O(O)", "length_ang": 2.147, "bond_order": 0.35, "charge": -0.55, "hydrogen_bonds_accepted": 1, "angle_from_the_leaving_atom": 86}]}, {"point": "saddle 3", "what": "Between the two ends of its descents, H5–O6 forms, Ge2–H5 breaks and O6–O7 breaks.", "unstable_mode_per_cm": "718i", "that_mode_mostly_changes": ["H5–O6"], "free_energy_at_25_C_kJ_per_mol": {"ωB97M-V": 157.5, "PBE0-D3(BJ)": 148.4, "r²SCAN-D4": 120.5, "LC-ωPBE-D3(BJ)": 179.4, "ωB97M-V in C-PCM": 163.3}, "energy_without_thermal_terms_by_ωB97M-V_kJ_per_mol": 106.2, "centre": "Ge2", "centre's_charge": 0.66, "centre's_neighbours": [{"atoms": "Ge2–H5", "group": "H, which leaves", "length_ang": 1.612, "bond_order": 0.69, "charge": -0.05}, {"atoms": "Ge2–O1", "group": "OH", "length_ang": 1.886, "bond_order": 0.64, "charge": -0.92, "hydrogen_bonds_accepted": 0, "angle_from_the_leaving_atom": 98}, {"atoms": "Ge2–Ge3", "group": "GeH₃", "length_ang": 2.44, "bond_order": 0.95, "charge": 0.24, "angle_from_the_leaving_atom": 114}, {"atoms": "Ge2–Ge4", "group": "GeH₃", "length_ang": 2.433, "bond_order": 0.96, "charge": 0.26, "angle_from_the_leaving_atom": 116}, {"atoms": "Ge2–O6", "group": "O(O)", "length_ang": 2.172, "bond_order": 0.32, "charge": -0.53, "hydrogen_bonds_accepted": 1, "angle_from_the_leaving_atom": 50}], "other_changing_bonds": [{"atoms": "H5–O6", "length_ang": 1.675, "bond_order": 0.2}, {"atoms": "O6–O7", "length_ang": 1.697, "bond_order": 0.67}]}, "the products' complex"], "barrier_at_25_C_kJ_per_mol": {"ωB97M-V": 157.5, "PBE0-D3(BJ)": 148.4, "r²SCAN-D4": 120.5, "LC-ωPBE-D3(BJ)": 179.4, "ωB97M-V in C-PCM": 163.3}}, "net_reaction": {"about": "That bond's reaction with the neutral reagent, between separate molecules in the continuum with no explicit water, each at 1 mol/L but for water, which is pure. The path's own products may differ from these, as by taking up water. Against eight measured equilibria, ωB97M-V's net reactions are 28 kJ/mol (109%) too favourable for the four in which HF replaces a borate's OH, and 6 (47%) off on average for the rest.", "smiles": "OO + [OH][GeH]([GeH3])[GeH3] >> O + [OH][Ge]([OH])([GeH3])[GeH3]", "free_energy_at_25_C_kJ_per_mol": {"ωB97M-V": -376.1, "PBE0-D3(BJ)": -369.9, "r²SCAN-D4": -372.4, "LC-ωPBE-D3(BJ)": -376.2, "CCSD(T)": -385.4, "ωB97M-V in C-PCM": -368.3}, "energy_without_thermal_terms_by_ωB97M-V_kJ_per_mol": -393.0}, "starts_in_the_search": 12512, "doubts": ["Some of these results are doubtful; see the notes after them."], "series": ["Ge–H, with OH or GeH₃ on the centre, in which what changes is the number of GeH₃ groups on the centre", "M(OH)–H with two M′H₃ groups, in which what changes is the elements M and M′", "Ge(GeH₃)₂(OH)–H with each etchant"], "structures_ang": {"the separate cluster": ["O 2.057 -0.289 0.924", "Ge 0.764 0.193 -0.300", "Ge -0.419 -1.825 -1.007", "Ge -0.672 1.883 0.724", "H 1.656 -0.690 1.712", "H 1.636 0.779 -1.431", "H -1.472 -1.474 -2.078", "H 0.562 -2.861 -1.594", "H -1.140 -2.458 0.201", "H -1.389 1.284 1.951", "H 0.155 3.101 1.184", "H -1.737 2.357 -0.285"], "the reactants' complex": ["O -0.581 -0.448 0.334", "Ge 0.382 -0.745 1.889", "Ge 0.673 1.519 2.736", "Ge 2.410 -1.910 1.189", "H -0.528 -1.620 2.783", "O 0.269 0.225 -2.697", "O 0.820 0.910 -1.552", "O -0.341 -2.307 -1.672", "O -2.114 1.413 -2.797", "O -2.612 1.273 -0.113", "H -0.060 -1.504 -2.167", "H -0.698 2.211 2.874", "H 1.368 1.495 4.110", "H 1.540 2.322 1.747", "H 3.235 -2.351 2.414", "H 3.268 -0.971 0.320", "H 2.042 -3.156 0.357", "H -0.616 0.683 -2.818", "H 0.354 0.463 -0.792", "H -0.611 -1.244 -0.251", "H 0.484 -2.776 -1.468", "H -2.067 2.340 -3.078", "H -2.342 1.444 -1.832", "H -1.884 0.642 0.125", "H -2.395 2.092 0.359"], "saddle 1": ["O 0.431 -1.361 0.932", "Ge 1.504 -0.069 0.202", "Ge 1.932 1.691 1.850", "Ge 3.294 -1.294 -0.921", "H 0.514 0.614 -0.954", "O -2.332 0.967 -2.246", "O -0.733 0.733 -1.522", "O -1.626 -0.028 2.131", "O -1.119 -1.940 -1.266", "O -3.470 0.311 0.136", "H -1.243 0.841 2.331", "H 0.590 2.252 2.357", "H 2.724 1.094 3.028", "H 2.749 2.812 1.183", "H 2.667 -2.331 -1.870", "H 4.154 -0.300 -1.721", "H 4.161 -2.005 0.134", "H -2.249 1.929 -2.353", "H -0.889 -0.257 -1.510", "H -0.312 -0.930 1.431", "H -2.284 0.143 1.409", "H -0.558 -1.954 -0.453", "H -0.634 -2.472 -1.916", "H -4.169 0.949 0.346", "H -3.101 0.605 -0.739"], "the products' complex": ["O -0.430 -0.998 -0.973", "Ge 1.011 -0.151 -0.222", "Ge 2.212 -1.920 0.961", "Ge 2.083 1.278 -1.888", "H -0.109 0.527 1.752", "O 0.298 1.019 0.994", "O -1.501 2.637 -0.233", "O -0.920 -0.503 2.934", "O -1.946 -2.122 0.978", "O -1.860 0.918 -2.333", "H -0.958 -0.364 -1.523", "H 3.002 -2.774 -0.048", "H 1.209 -2.811 1.716", "H 3.190 -1.280 1.962", "H 2.423 0.436 -3.131", "H 1.128 2.419 -2.282", "H 3.378 1.869 -1.302", "H -0.869 2.073 0.285", "H -2.293 2.707 0.322", "H -1.327 -1.138 2.291", "H -0.272 -1.027 3.428", "H -2.880 -1.937 0.799", "H -1.450 -1.726 0.213", "H -1.772 1.602 -1.622", "H -1.346 1.264 -3.078"], "saddle 2": ["O -1.279 -1.652 -1.080", "Ge -0.549 -0.615 0.457", "Ge -2.034 -1.548 2.152", "Ge -1.133 1.585 -0.454", "H 0.804 -1.313 0.226", "O 1.172 -0.284 2.921", "O 0.548 0.576 1.923", "O 2.030 0.848 -1.980", "O 0.636 -1.112 -2.777", "O 2.559 1.036 0.405", "H -2.162 -1.348 -1.337", "H -1.833 -3.072 2.308", "H -1.830 -0.896 3.539", "H -3.502 -1.316 1.731", "H -1.256 1.523 -1.993", "H -2.509 2.021 0.100", "H -0.122 2.697 -0.103", "H 0.480 -0.353 3.602", "H 1.754 0.898 1.037", "H 1.428 0.041 -2.261", "H 1.568 1.659 -2.256", "H 0.276 -0.899 -3.652", "H -0.163 -1.329 -2.191", "H 2.892 1.932 0.573", "H 2.225 0.920 -0.889"], "intermediate 1": ["O -1.232 -1.571 -1.140", "Ge -0.570 -0.552 0.463", "Ge -2.067 -1.594 2.081", "Ge -1.212 1.617 -0.480", "H 0.802 -1.215 0.238", "O 1.179 -0.241 2.863", "O 0.422 0.621 1.964", "O 2.446 0.325 -1.784", "O 0.492 -0.745 -2.877", "O 2.294 1.528 0.403", "H -2.144 -1.335 -1.369", "H -3.533 -1.227 1.755", "H -1.959 -3.135 2.041", "H -1.776 -1.133 3.527", "H -0.300 2.035 -1.652", "H -2.652 1.503 -1.035", "H -1.199 2.762 0.556", "H 0.518 -0.471 3.540", "H 1.569 1.208 1.044", "H 3.106 -0.376 -1.651", "H 1.562 -0.126 -2.201", "H 0.062 -0.090 -3.448", "H -0.236 -1.079 -2.237", "H 2.119 2.471 0.255", "H 2.309 0.818 -0.854"], "saddle 3": ["O 1.832 -0.494 3.168", "Ge 1.063 -0.388 1.449", "Ge 2.755 0.694 0.063", "Ge 0.549 -2.732 1.047", "H -0.196 0.550 1.814", "O -0.591 0.278 0.209", "O -0.966 -0.050 -1.413", "O -1.931 2.262 -2.179", "O -0.287 2.985 -0.134", "O -2.741 -1.929 -0.941", "H 2.118 0.382 3.472", "H 4.161 0.133 0.366", "H 2.445 0.461 -1.429", "H 2.779 2.217 0.318", "H 1.498 -3.671 1.821", "H 0.678 -3.031 -0.460", "H -0.903 -3.042 1.472", "H -1.429 0.797 -1.720", "H -1.672 -0.758 -1.280", "H -1.389 2.746 -1.505", "H -2.855 2.435 -1.938", "H 0.638 3.163 -0.361", "H -0.319 2.011 0.056", "H -2.850 -2.549 -1.680", "H -2.387 -2.469 -0.215"]}, "notes_on_the_results": {"doubts": ["The structures' own method gives a barrier 45 kJ/mol lower, so ωB97M-V's own saddle may lie elsewhere."]}, "run_times": ["search by a learned potential (OrbMol-v2) plus a model of solvation, 2 runs (25 atoms): 432 to 698 s each on 32 vCPUs (AMD EPYC, Intel Xeon).", "convergence of saddles, with the descents to their ends, by B3LYP-D4 in C-PCM water, in PySCF, 3 runs (25 atoms): 679 to 1,513 s each on 8 vCPUs (AMD EPYC, Intel Xeon).", "relaxation of the lowest candidates by B3LYP-D4 in C-PCM water, in PySCF, 4 runs (25 atoms): 399 to 867 s each on 8 vCPUs (AMD EPYC, Intel Xeon).", "vibrations by B3LYP-D4 in C-PCM water, in PySCF, 8 runs (12 to 25 atoms): 180 to 1,382 s each on 16 vCPUs (AMD EPYC, Intel Xeon).", "def2-TZVPD single points in PySCF, in four functionals in SMD water, and in ωB97M-V also in C-PCM and a vacuum, 12 runs (3 to 25 atoms): 18 to 1,094 s each on 4 vCPUs (AMD EPYC, Intel Xeon).", "search by a learned potential (OrbMol-v2) plus a model of solvation, 4 runs (12 to 13 atoms): 18 to 167 s each on 16 vCPUs (AMD EPYC, Intel Xeon).", "relaxation of the lowest candidates by B3LYP-D4 in C-PCM water, in PySCF, 5 runs (3 to 13 atoms): 17 to 264 s each on 4 vCPUs (AMD EPYC).", "vibrations by B3LYP-D4 in C-PCM water, in PySCF, 3 runs (3 to 13 atoms): 7 to 184 s each on 4 vCPUs (AMD EPYC, Intel Xeon).", "search by a learned potential (OrbMol-v2) plus a model of solvation, 2 runs (3 to 4 atoms): 10 to 60 s each on 4 vCPUs (AMD EPYC)."]}